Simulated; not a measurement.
{"formula": "MgGaVO4", "space_group": "P4_122", "property": "band gap", "method": {"name": "HSE06, without phonons or spin–orbit coupling", "program": "dft", "known_error": "In our tests on seven magnetic oxides of Ti or V, HSE06's gap was 0.9 to 2.2 eV wider than the measured one."}, "notes": ["Excitations within a partly filled d shell can absorb light far below this gap.", "The remaining notes are on the crystal's structure and ground state.", "r²SCAN+U can choose the wrong magnetic order, or give one to a crystal that really has none."], "values": {"band_gap_eV": 3.02, "gap_type": "indirect", "valence_top_at": "X", "conduction_bottom_at": "Γ", "least_direct_gap_eV": 3.09, "least_direct_gap_at": "Γ", "sizes_of_the_largest_moments_within_atomic_spheres_μB": {"V": 1.52}}, "structure": {"cell": {"a": 5.863, "c": 8.391}, "sites": [["Mg", "4a", 0, 0.2485, 0], ["Ga", "4c", 0.2486, 0.2486, 0.375], ["V", "4b", 0.5, 0.2501, 0], ["O", "8d", 0.0127, 0.2567, 0.7522], ["O", "8d", 0.2555, 0.4904, 0.9956]], "relaxed_in": "r²SCAN+U (U = 1 eV on V)", "starting_structure": "a calculated one from the Open Quantum Materials Database"}, "ground_state": {"method": "r²SCAN+U", "program": "dft", "energy_above_hull_meV_per_atom": 0, "band_gap_eV": 1.48, "magnetic_order": "antiferromagnetic"}, "run_times": {"this_property": ["HSE06 single point (28 atoms, 32 k-points, spin-polarised): 87 s on 16 vCPUs (AMD EPYC)."]}}